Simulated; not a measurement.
{"formula": "CuNb2O6", "space_group": "P-1", "property": "magnetic ordering temperature, exchange couplings and magnons", "method": {"name": "r²SCAN+U (U = 3 eV on Cu) fit to collinear orders' energies, with a classical Monte Carlo", "program": "The DFT code and UppASD 6.0.2", "known_error": "Our tests had too few crystals with such spins to give its error."}, "notes": ["These values belong to the calculated collinear order, which may well not be the real one, and another order would have others.", "The couplings are from the energies of collinear orders, with the relaxed crystal held. 30 runs were made, in cells of up to 36 atoms. The k-meshes have 24 to 48 points.", "The magnons are from linear spin-wave theory without anisotropy.", "Without a U, this fit gave KCuF₃ five times its measured temperature, so with spins on Cu its temperatures may be far too high.", "The Curie–Weiss temperature is much rougher than an ordering temperature, and can have the wrong sign where couplings compete.", "A coupling's neighbours are the number of such pairs that an atom of its first site has, on average.", "With the same couplings, quantum spins S would have mean-field and Curie–Weiss temperatures (S + 1)/S times as large as these classical ones.", "With a U the couplings and magnons may still be too strong. Classical spins order too low, which can hide that in the temperature.", "The remaining notes are on the crystal's structure and ground state.", "A non-collinear magnetic order, of which none was calculated, may be lower.", "In our tests on ten oxides and oxychlorides of divalent Cu, the gap in r²SCAN with a U missed measured ones by 0.4 eV on average, and was from 1.0 too narrow to 0.4 too wide.", "r²SCAN+U can choose the wrong magnetic order, or give one to a crystal that really has none."], "values": {"neel_temperature_K": null, "mean_field_temperature_K": 21, "curie_weiss_temperature_K": -29, "model_keeps_the_order": true, "magnon_bandwidth_meV": 13, "fastest_magnon_speed_km_per_s": 12, "slowest_magnon_speed_km_per_s": 0.92, "mean_spins_with_what_they_induce_μB": {"Cu": 1.0}, "chief_couplings": [{"pair": "Cu–Cu", "distance_Å": 3.84, "neighbours": 2, "spins": "opposed", "J_meV": -0.08}, {"pair": "Cu–Cu", "distance_Å": 5.15, "neighbours": 2, "spins": "parallel", "J_meV": -0.46}, {"pair": "Cu–Cu", "distance_Å": 6.48, "neighbours": 2, "spins": "opposed", "J_meV": -1.08}, {"pair": "Cu–Cu", "distance_Å": 6.55, "neighbours": 2, "spins": "opposed", "J_meV": -2.05}, {"pair": "Cu–Cu", "distance_Å": 7.37, "neighbours": 2, "spins": "parallel", "J_meV": -0.02}]}, "structure": {"cell": {"a": 3.842, "b": 5.153, "c": 6.546, "alpha": 66.04, "beta": 86.23, "gamma": 71.14}, "sites": [["Cu", "1a", 0, 0, 0], ["Nb", "2i", 0.1721, 0.6358, 0.642], ["O", "2i", 0.0163, 0.974, 0.7082], ["O", "2i", 0.249, 0.3057, 0.898], ["O", "2i", 0.3127, 0.3937, 0.4267]], "relaxed_in": "r²SCAN+U (U = 3 eV on Cu)", "starting_structure": "a calculated one from the Open Quantum Materials Database"}, "ground_state": {"method": "r²SCAN+U", "program": "dft", "energy_above_hull_meV_per_atom": 31, "magnetic_order": "antiferromagnetic"}, "notes_on_the_results": {"notes": ["They are fitted to E = −Σ J e·e over pairs of unit vectors, so a positive J favours parallel spins. There are 11 couplings, out to 7.8 Å, which take in those of longer bonds. Of the couplings, 6 are too small to tell from none, and taken as none. The fit misses the energies by 0.03 meV per spin, where those energies span 6.4 meV per spin.", "All of one atom's couplings add up to: Cu +5.45 meV. In such a sum each counts as positive where it favours this order. In the model, parallel spins lie 6.4 meV per spin above this order, with the structure held.", "In the model this order is stable against every small turn, so no spiral, canting or other order lies lower.", "In a classical Monte Carlo (UppASD) it orders at 9.9 K, against 21 K in mean field. In one direction the order has next to no stiffness, so the Monte Carlo's figure depends much on the shape of the sample that was simulated, and isn't given as a value.", "The remaining notes are on the crystal's structure and ground state.", "The crystal lies 31 meV per atom above another structure of this formula, a measured one (COD 1006090) in space group P2_1/c."]}, "run_times": {"this_property": ["r²SCAN+U single point, 30 runs (spin-polarised): from 8 s (18 atoms, 48 k-points) to 25 s (36 atoms, 24 k-points) on 16 vCPUs (AMD EPYC), summing to 7.8 min.", "UppASD, classical Heisenberg Monte Carlo temperature scan with the model's ground state and spin waves (2 spins and 10 couplings per cell, supercells of some thousands of spins): 23 s on 16 vCPUs (AMD EPYC).", "Together these used 2.2 vCPU-hours."]}}